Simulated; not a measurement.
{"formula": "SrBiSe3", "space_group": "P2_12_12_1", "property": "a calculation that gave no result", "of": {"calculation": "the study of a defect", "settings": {"put": "vacancy", "on": "Bi", "light": true}}, "method": {"name": "the study of a defect, for the crystal as relaxed in r²SCAN+rVV10", "program": "VASP 6.6.1"}, "notes": ["The remaining notes are on the crystal's structure and ground state.", "The ground state's band edges weren't searched for again with spin–orbit coupling, so its gap with that may be too wide. The ground state's two gaps alone don't show whether spin–orbit coupling has inverted the bands.", "Without spin–orbit coupling, the gap in r²SCAN+rVV10 of a compound of Pb, Bi or Po can be far wider than the real one, as it is in PbTe and Bi₂Te₃.", "With spin–orbit coupling a gap in r²SCAN+rVV10 is usually too narrow, unless the bands are inverted, so it needn't be nearer the real one than the gap without."], "structure": {"cell": {"a": 4.228, "b": 15.819, "c": 33.517}, "sites": [["Sr", "4a", 0.1975, 0.0332, 0.0768], ["Sr", "4a", 0.2292, 0.9609, 0.2073], ["Sr", "4a", 0.226, 0.1182, 0.9533], ["Sr", "4a", 0.2403, 0.1866, 0.8266], ["Bi", "4a", 0.228, 0.7997, 0.7722], ["Bi", "4a", 0.2265, 0.7007, 0.8903], ["Bi", "4a", 0.2264, 0.5533, 0.1393], ["Bi", "4a", 0.2271, 0.6296, 0.0153], ["Se", "4a", 0.0989, 0.3061, 0.9079], ["Se", "4a", 0.2019, 0.6368, 0.2763], ["Se", "4a", 0.2056, 0.7576, 0.166], ["Se", "4a", 0.2059, 0.8324, 0.0485], ["Se", "4a", 0.2141, 0.5395, 0.8631], ["Se", "4a", 0.2134, 0.4683, 0.9916], ["Se", "4a", 0.2156, 0.8984, 0.9281], ["Se", "4a", 0.2254, 0.3932, 0.1146], ["Se", "4a", 0.2243, 0.9795, 0.8083], ["Se", "4a", 0.2373, 0.167, 0.1474], ["Se", "4a", 0.2426, 0.639, 0.7405], ["Se", "4a", 0.2551, 0.7724, 0.5364]], "relaxed_in": "r²SCAN+rVV10", "starting_structure": "a calculated one from the Materials Project"}, "ground_state": {"method": "r²SCAN+rVV10", "program": "our DFT code", "energy_above_hull_meV_per_atom": 0, "magnetic_order": "none"}, "notes_on_the_results": {"notes": ["The permittivity, which a charged cell's correction needs, couldn't be calculated. This cell's response would need more memory than we allow."]}, "run_times": {"this_calculation": ["Our DFT code, r²SCAN single point, 2 runs (80 atoms): 60 s (20 k-points) and 73 s (8 k-points) on 16 vCPUs.", "Our DFT code, r²SCAN single point with band energies, 3 runs (80 atoms): from 1.8 min (14 k-points, bands at 4 k-points) to 14 min (16 k-points, bands at 46 k-points) on 16 vCPUs (Intel Xeon), summing to 21 min.", "Our DFT code, HSE06 single point with band energies (80 atoms, 4 k-points, bands at 2 k-points): 17 h on 32 vCPUs (Intel Xeon).", "Our DFT code, r²SCAN DFPT Γ-point phonons, permittivity and Born charges with their ground state, out of memory (80 atoms, 20 k-points): 1.7 min on 16 vCPUs (Intel Xeon)."]}}